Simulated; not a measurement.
{"formula": "Y4C2TeSe", "space_group": "P-6m2", "property": "plasma frequency and Fermi velocity", "method": {"name": "r²SCAN", "program": "The DFT code and BoltzTraP2 26.3.1", "known_error": "In our tests on 28 metals, its plasma frequencies missed the measured ones by 13% in the median and were mostly too high, most of all in the magnets Fe and FeSn, at 1.7 and 2.6 times the measured."}, "notes": ["BoltzTraP2 interpolated the bands from 244 irreducible k-points. The sums over the Fermi surface are at 300 K, without spin–orbit coupling. The plasma frequency is Drude's, unscreened. All electrons are taken to have one mean free path λ, which isn't calculated. Correlations that make electrons heavier are left out."], "caution": "Some of these results are doubtful; see the notes after them.", "structure": {"cell": {"a": 3.806, "c": 13.626}, "sites": [["Y", "2g", 0, 0, 0.3554], ["Y", "2h", "1/3", "2/3", 0.1618], ["C", "2i", "2/3", "1/3", 0.258], ["Te", "1a", 0, 0, 0], ["Se", "1d", "1/3", "2/3", 0.5]], "relaxed_in": "r²SCAN", "starting_structure": "a calculated one from the Open Quantum Materials Database"}, "values": {"plasma_frequency_eV": 1.3, "rms_fermi_velocity_1e5_m_per_s": 3.63, "resistivity_times_mean_free_path_1e-16_ohm_m2": 113, "lowest_plasma_frequency_eV": 0.69, "highest_plasma_frequency_eV": 1.51, "resistivity_times_mean_free_path_along_best_axis_1e-16_ohm_m2": 86.9, "resistivity_times_mean_free_path_along_worst_axis_1e-16_ohm_m2": 283}, "ground_state": {"method": "r²SCAN", "program": "dft", "energy_above_hull_meV_per_atom": 10, "magnetic_order": "none"}, "notes_on_the_results": {"notes": ["The plasma frequency is 1.51 eV in the ab plane and 0.69 along c, with a root mean square of 1.30. On their own k-mesh, these sums have 0.10 states per eV and atom at the Fermi level.", "The resistivity times λ is 86.9 × 10⁻¹⁶ Ω m² in the ab plane and 283 along c, with a harmonic mean of 113.", "In this method it has few carriers, whose number rests on a slight overlap of the bands, so these figures are only rough."]}, "run_times": {"this_property": ["r²SCAN single point with band energies, 2 runs (8 atoms, 300 k-points): 18 s (bands at 57 k-points) and 22 s (bands at 99 k-points) on 4 vCPUs (AMD EPYC).", "r²SCAN single point with band energies, 3 runs (8 atoms, 300 k-points): from 7 s (bands at 244 k-points) to 14 s (bands at 320 k-points) on 16 vCPUs (AMD EPYC), summing to 34 s.", "BoltzTraP2, band interpolation and Boltzmann transport, 3 runs (8 atoms, 4 bands): from 2 s (244 irreducible k-points) to 3 s (99 irreducible k-points) on 4 vCPUs (AMD EPYC), summing to 8 s.", "Together these used 12 vCPU-minutes."]}}